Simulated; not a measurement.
{"formula": "SrGeV2O8", "space_group": "C2/c", "property": "Seebeck coefficient against doping and temperature", "of": {"carriers": "holes"}, "method": {"name": "Boltzmann equation at a constant relaxation time, on r²SCAN's bands with spin–orbit coupling", "program": "The DFT code and BoltzTraP2 26.3.1", "known_error": "In our only tests with gaps over 1 eV in r²SCAN, on three oxides and TiCoSb, whose gaps reach 2.2 eV, it fell short of all 14 measured coefficients, typically by a third."}, "notes": ["BoltzTraP2 interpolated the bands from 284 k-points that symmetry leaves distinct, and misses further points near the edges by about 2 meV.", "Each mass is that of one parabolic band with as many holes and the same conductivity or Seebeck coefficient.", "The values without an axis are for grains of all orientations side by side. In so low a symmetry the axes are the conductivity's principal ones, which are found anew at each doping and temperature.", "While one sign of carrier conducts, the coefficient depends on how the relaxation time changes with energy, and not on its length. The second set of values has scattering in proportion to the density of states, which in doped crystals missed measurements by more, nearly always falling short, and sometimes had the wrong sign.", "Doping only moves the Fermi level in the static crystal's bands, which is crude at 10²¹ per cm³. Phonon drag and polarons are left out, and whether the crystal can be so doped or so heated isn't calculated.", "The remaining notes are on the crystal's structure and ground state.", "In our tests on thirteen oxides of pentavalent V, the gap in r²SCAN was from 13% narrower than the measured one to 30% wider, and more often wider."], "caution": "Some of these results are doubtful; see the notes after them.", "structure": {"cell": {"a": 16.304, "b": 5.492, "c": 8.427, "beta": 119.12}, "sites": [["Sr", "4e", 0, 0.669, 0.25], ["Ge", "4c", 0.25, 0.25, 0], ["V", "8f", 0.1469, 0.2305, 0.2655], ["O", "8f", 0.0405, 0.28, 0.0954], ["O", "8f", 0.1444, 0.0536, 0.8613], ["O", "8f", 0.1686, 0.4755, 0.414], ["O", "8f", 0.2274, 0.225, 0.1954]], "relaxed_in": "r²SCAN", "starting_structure": "a guess, made by putting other elements into another crystal's structure, and relaxing or resizing it with learned potentials"}, "values": {"net_doping_per_cm3": [1e+18, 1e+19, 1e+20, 1e+21], "seebeck_coefficient_microvolt_per_K": {"300 K": [710, 512, 314, 123], "600 K": [770, 572, 373, 176], "900 K": [805, 607, 408, 211]}, "seebeck_coefficient_with_scattering_by_density_of_states_microvolt_per_K": {"300 K": [682, 484, 286, 97], "600 K": [742, 544, 346, 148], "900 K": [777, 579, 380, 182]}, "seebeck_coefficient_by_axis_microvolt_per_K": {"best conducting": {"300 K": [712, 514, 316, 125], "600 K": [769, 570, 372, 173], "900 K": [798, 600, 401, 202]}, "second": {"300 K": [703, 504, 306, 115], "600 K": [783, 584, 387, 197], "900 K": [837, 639, 441, 248]}, "third": {"300 K": [690, 492, 295, 104], "600 K": [761, 563, 365, 175], "900 K": [834, 636, 438, 251]}}, "conductivity_over_relaxation_time_1e18_per_ohm_m_s": {"300 K": [0.0068, 0.068, 0.67, 6.0], "600 K": [0.0052, 0.052, 0.52, 4.7], "900 K": [0.004, 0.04, 0.4, 3.6]}, "conductivity_over_relaxation_time_by_axis_1e18_per_ohm_m_s": {"best conducting": {"300 K": [0.017, 0.17, 1.7, 15], "600 K": [0.013, 0.13, 1.3, 12], "900 K": [0.0098, 0.098, 0.97, 8.9]}, "second": {"300 K": [0.0025, 0.025, 0.25, 2.1], "600 K": [0.0019, 0.019, 0.19, 1.7], "900 K": [0.0016, 0.016, 0.16, 1.5]}, "third": {"300 K": [0.0011, 0.011, 0.1, 0.84], "600 K": [0.00072, 0.0072, 0.071, 0.61], "900 K": [0.00057, 0.0057, 0.057, 0.53]}}, "fermi_level_below_the_valence_band_top_eV": {"300 K": [-0.16, -0.1, -0.04, 0.04], "600 K": [-0.37, -0.25, -0.13, 0.01], "900 K": [-0.59, -0.42, -0.24, -0.04]}, "conductivity_mass_in_electron_masses": {"300 K": [4.2, 4.2, 4.2, 4.7], "600 K": [5.4, 5.4, 5.5, 6.0], "900 K": [7.1, 7.1, 7.1, 7.7]}, "seebeck_mass_in_electron_masses": {"300 K": [5.4, 5.3, 5.3, 4.7], "600 K": [4.3, 4.3, 4.2, 3.9], "900 K": [3.7, 3.7, 3.7, 3.5]}, "highest_power_factor_over_relaxation_time_1e10_W_per_m_K2_s": {"300 K": 10, "600 K": 15, "900 K": 16}, "doping_at_that_power_factor_per_cm3": {"300 K": 5e+20, "600 K": 9e+20, "900 K": 1e+21}, "seebeck_coefficient_at_that_power_factor_microvolt_per_K": {"300 K": 175, "600 K": 186, "900 K": 211}, "gap_of_these_bands_eV": 3.54}, "ground_state": {"method": "r²SCAN", "program": "dft", "energy_above_hull_meV_per_atom": 0, "magnetic_order": "none"}, "notes_on_the_results": {"notes": ["The bands have a gap of 3.54 eV, against a gap of 3.54 eV without spin–orbit coupling.", "Within 0.3 eV of their top, the valence bands have maxima at the zone-boundary point k = (1, 0, 0) (one valley), at the zone-boundary point k = (0, 0, 0.5) (one valley, 0.05 eV lower), at Γ (one valley, 0.24 eV lower) and at the zone-boundary point k = (0, 0, 0.5) (one valley, 0.28 eV lower). Here k is in the reciprocal axes of the conventional cell. Valleys with a barrier of under 15 meV between them count as one.", "The highest power factor is sought among the dopings of 10¹⁷ to 10²¹ per cm³ that give the coefficient the carriers' own sign, and leave the Fermi level within 0.5 eV of the gap. At 900 K it is still rising at one of those limits."]}, "run_times": {"this_property": ["r²SCAN+SOC single point with band energies, 4 runs (24 atoms, 36 k-points): from 28 s (bands at 36 k-points) to 95 s (bands at 112 k-points) on 16 vCPUs, summing to 4.3 min.", "BoltzTraP2, band interpolation and Boltzmann transport (24 atoms, 25 bands, 284 irreducible k-points): 9 s on 4 vCPUs (AMD EPYC).", "BoltzTraP2, band interpolation and search for valleys (24 atoms, 25 bands, 284 irreducible k-points): 3 s on 4 vCPUs (AMD EPYC).", "Together these used 70 vCPU-minutes."]}}